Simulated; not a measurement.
{"series": "Knocking atoms off bare Mo(110), then modified (added H: 18 in the cell, or 21.5 per nm²), along the normal", "what_changes": "the kicked atoms", "about": "These values are gathered from the members' own records, and the series may have further members that aren't given here. A pair of members is compared in the methods that have both. The methods disagree on it if two put it in opposite orders, each by more than any stated margin, and it's otherwise too close to tell if one is within that margin. Signs are counted likewise. A percentage is null where the mean size is within the margin. Agreement between methods doesn't show that they're right.", "quantities": [{"quantity": "the least kick that takes it off, in eV", "methods_and_checks": ["Molecular dynamics in r²SCAN in VASP, on few k-points, with each threshold found to within 3%. Where surfaces are compared, each has one site, chosen for its few bonds to the host, and beside a foreign atom if any is. It needn't be the easiest site. A group's atoms all get the same velocity, and the threshold for a recoil of just one of them could be quite different. A sample was searched again in other functionals. Three thresholds in r²SCAN were checked against electron-beam damage. A threshold's largest part is the energy to free an atom, which was checked by 24 elements' cohesive energies, without zero-point or spin–orbit terms. In r²SCAN those are a mean of 0.36 eV (6%) off, and the differences between elements 0.51 eV (25%), of which 94% have the right sign. The three thresholds meet the marks that were set beforehand, but those differences miss theirs, of 20%, so a comparison between elemental solids is rough."], "members": [{"member": "H from atom 37, with 2 bonds to Mo", "r²SCAN": 2.66}, {"member": "Mo from atom 34, with 14 bonds to H and Mo", "note": "It probably has to squeeze past another atom.", "r²SCAN": 9.87}, {"member": "MoH from atom 34, with 14 bonds to H and Mo", "note": "Mo leaves. It probably has to squeeze past another atom.", "r²SCAN": 10.0}]}, {"quantity": "the frozen removal energy, in eV", "methods_and_checks": ["In VASP, on few k-points. The energy to take the kicked atoms far away with every atom frozen, theirs and the slab's, as single points on the r²SCAN structure. The slab and the free atoms are each neutral, and each the lowest that a few starting spins led to. The other methods start from r²SCAN's electronic states, and only rVV10 has long-range dispersion. Nothing relaxes, so it's more than a desorption energy. It can't be measured."], "members": [{"member": "H from atom 37, with 2 bonds to Mo", "r²SCAN": 2.63, "r²SCAN+rVV10": 2.68, "PBEsol": 2.79, "RPBE": 2.42}, {"member": "Mo from atom 34, with 14 bonds to H and Mo", "r²SCAN": 9.28, "r²SCAN+rVV10": 9.66, "PBEsol": 10.84, "RPBE": 8.88}, {"member": "MoH from atom 34, with 14 bonds to H and Mo", "r²SCAN": 9.06, "r²SCAN+rVV10": 9.49, "PBEsol": 10.62, "RPBE": 8.42}], "agreement": {"margin": 0.1, "all methods": {"on_each_member's_sign": {"agree": 3, "disagree": 0}, "on_each_pair's_order": {"agree": 3, "disagree": 0}}, "r²SCAN+rVV10 against r²SCAN": {"on_each_member's_sign": {"agree": 3, "disagree": 0}, "on_each_pair's_order": {"agree": 3, "disagree": 0}, "mean_difference": 0.287, "mean_absolute_difference_as_percent_of_the_mean_size": 4.1, "mean_absolute_difference_in_changes_between_members_as_percent_of_their_mean_size": 5.7}, "PBEsol against r²SCAN": {"on_each_member's_sign": {"agree": 3, "disagree": 0}, "on_each_pair's_order": {"agree": 3, "disagree": 0}, "mean_difference": 1.09, "mean_absolute_difference_as_percent_of_the_mean_size": 15.6, "mean_absolute_difference_in_changes_between_members_as_percent_of_their_mean_size": 21.1}, "RPBE against r²SCAN": {"on_each_member's_sign": {"agree": 3, "disagree": 0}, "on_each_pair's_order": {"agree": 3, "disagree": 0}, "mean_difference": -0.417, "mean_absolute_difference_as_percent_of_the_mean_size": 6.0, "mean_absolute_difference_in_changes_between_members_as_percent_of_their_mean_size": 6.5}}}]}